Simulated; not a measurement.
{"formula": "SnS2", "space_group": "P-3m1", "property": "how the gap and the moments change with volume and pressure", "method": {"name": "a calculation under pressure, starting from the crystal as relaxed in PBE+D3", "program": "our DFT code", "run_in": "PBE+D3", "as_run": ["Our DFT code calculated the response to pressure, in PBE+D3."], "in_general": "The crystal is held at 2% less and more volume, or 1% if its gap is narrow, with its shape and atoms relaxed, in the ground state's own method and magnetic order. The gap is that method's own, and not a hybrid's. No slope counts where the two sides differ widely, as when another band edge or spin state takes over. Our DFT code or VASP gives each cell's forces, stress, moments and levels. Our DFT code relaxes the atoms, and our own scripts do so for VASP, whose stress they correct for its cutoff. They also choose the cells and take differences."}, "structure": {"cell": {"a": 3.669, "c": 5.806}, "sites": [["Sn", "1a", 0, 0, 0], ["S", "2d", "1/3", "2/3", 0.2546]], "relaxed_in": "PBE+D3", "starting_structure": "a measured one from the Crystallography Open Database"}, "values": {"gap's_slope_with_the_logarithm_of_the_volume_in_eV": 4.08, "gap's_slope_with_pressure_in_meV_per_GPa": -154.4, "least_direct_gap's_slope_with_the_logarithm_of_the_volume_in_eV": 3.27, "growth_of_the_moments_for_1%_more_volume_in_%": null, "bulk_modulus_under_hydrostatic_pressure_in_GPa": 26}, "notes_on_the_results": {"notes": ["Our DFT code calculated the response to pressure, in PBE+D3.", "Under pressure: with 2% less and more volume (steps of 0.02 in ln V), and the shape and atoms relaxed, the pressure changes by +0.59 and −0.47 GPa, which is a bulk modulus of 26.5 GPa. Each 1% of volume changes a by 0.10% and c by 0.81%.", "The PBE+D3 gap changes by −82 meV when squeezed and by +81 meV when stretched, so dE/d ln V is 4.08 eV and dE/dP is −154.4 meV per GPa.", "The least direct gap changes by −66 meV when squeezed and by +65 meV when stretched, so its dE/d ln V is 3.27 eV and its dE/dP is −123.7 meV per GPa."]}, "run_times": {"this_calculation": ["Our DFT code, PBE+D3 relaxation in a fixed cell, 5 runs (3 atoms, 700 k-points): from 2 s (1 step) to 15 s (4 steps) on 4 vCPUs (Intel Xeon), summing to 36 s.", "Our DFT code, PBE+D3 single point with band energies, 3 runs (3 atoms): from 1 s (144 k-points, bands at 67 k-points) to 2 s (144 k-points, bands at 42 k-points) on 4 vCPUs (Intel Xeon), summing to 5 s.", "Together these used 2.7 vCPU-minutes."]}}